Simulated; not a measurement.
{"formula": "BiGaSe", "space_group": "P3m1", "property": "Bader charges", "method": {"name": "r²SCAN+rVV10, with Bader's analysis of the density", "program": "our DFT code", "known_error": "In our tests on over 100 crystals, our DFT code's and VASP's mean charges of an element differed by 0.01 e in the median, and by about 0.3 e at most, in perchlorates, where our DFT code's match a calculation with all the electrons."}, "notes": ["A Bader charge is not an oxidation state: in a salt it's usually smaller, and in an alloy it also counts how the atoms share the space.", "Our own script averages the atoms' charges, and gives any maximum of the density on a bond between two like atoms of a non-metal or metalloid to those atoms.", "Electrons between the atoms, as in an electride, count as an atom's unless the density has a maximum there.", "The values leave out spin–orbit coupling."], "values": {"mean_charges_e": {"Bi": 0.04, "Ga": 0.73, "Se": -0.77}, "mean_basin_volumes_Å3": {"Bi": 37.5, "Ga": 16.5, "Se": 29.8}}, "structure": {"cell": {"a": 3.616, "c": 7.4}, "sites": [["Bi", "1a", 0, 0, 0], ["Ga", "1a", 0, 0, 0.3661], ["Se", "1b", "1/3", "2/3", 0.5341]], "relaxed_in": "r²SCAN+rVV10", "starting_structure": "a calculated one from the Alexandria database"}, "ground_state": {"method": "r²SCAN+rVV10", "program": "our DFT code", "energy_above_hull_meV_per_atom": 76, "magnetic_order": "none"}, "notes_on_the_results": {"notes": ["The remaining notes are on the crystal's structure and ground state.", "The crystal's relaxation began in space group Cm with 3 atoms in the primitive cell, and ended within 0.03 Å of the higher symmetry of space group P3m1."]}, "run_times": {"this_property": ["Our DFT code, r²SCAN+rVV10 single point with Bader charges (3 atoms, 2,592 k-points): 24 s on 16 vCPUs (Intel Xeon)."]}}